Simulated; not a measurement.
{"formula": "Rh3SBr7", "space_group": "P3m1", "property": "band gap", "method": {"name": "HSE06, without phonons or spin–orbit coupling, but for the values that name the coupling", "program": "dft", "known_error": "In our tests on 13 compounds of Ru, Rh or Os without moments, to which it gave under 2.3 eV, HSE06's gap was always wider than the measured one, by 0.35 eV on average."}, "structure": {"cell": {"a": 7.21, "c": 5.887}, "sites": [["Rh", "3d", 0.1613, 0.8387, 0], ["S", "1a", 0, 0, 0.1906], ["Br", "1b", "1/3", "2/3", 0.7544], ["Br", "3d", 0.497, 0.503, 0.2336], ["Br", "3d", 0.8382, 0.1618, 0.7535]], "relaxed_in": "r²SCAN+rVV10", "starting_structure": "a calculated one, made by putting other elements into a structure from the Materials Project or the Crystallography Open Database and relaxing it with the learned potential PET-OMat"}, "values": {"band_gap_eV": 2.14, "gap_type": "indirect", "valence_top_at": "K", "conduction_bottom_at": "M", "least_direct_gap_eV": 2.18, "least_direct_gap_at": "K", "band_gap_with_spin_orbit_eV": 2.1}, "ground_state": {"method": "r²SCAN+rVV10", "program": "dft", "energy_above_hull_meV_per_atom": 25, "band_gap_eV": 1.19, "magnetic_order": "none"}, "notes_on_the_results": {"notes": ["At their nearest, the two edges' k-points lie 0.29 Å⁻¹ apart.", "The gap with spin–orbit coupling is HSE06's, less the 0.04 eV that the coupling takes from the gap in r²SCAN on this structure."]}, "run_times": {"this_property": ["HSE06 single point with band energies (11 atoms, 80 k-points, bands at 5 k-points): 78 s on 16 vCPUs (Intel Xeon).", "r²SCAN single point, 2 runs (11 atoms): 12 s (48 k-points) and 14 s (175 k-points) on 4 vCPUs (Intel Xeon).", "r²SCAN single point with band energies, 2 runs (11 atoms, 48 k-points): 18 s (bands at 56 k-points) and 25 s (bands at 59 k-points) on 4 vCPUs (Intel Xeon).", "r²SCAN+SOC single point with band energies (11 atoms, 48 k-points, with a search for the band edges over many further k-points): 18 s on 16 vCPUs (AMD EPYC).", "Together these used 30 vCPU-minutes.", "Of these, the runs added for a study of the band edges with spin–orbit coupling (methods run: r²SCAN, r²SCAN+SOC) used 9.4 vCPU-minutes.", "A calculation may also rest on runs that weren't added for it."]}}